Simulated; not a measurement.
{"material": "amorphous Ta₅₄Zr₃₃Bi₁₃ oxide", "family": "optical oxide films and glasses", "design": {"base": "Ta", "second": "Zr", "second_percent": 33, "third": "Bi", "third_percent": 13, "fourth": null, "fourth_percent": 0}, "nominal_atomic_percent": {"Bi": 4.06, "O": 68.8, "Ta": 16.85, "Zr": 10.3}, "method": "One cell of this glass, which learned potentials quenched from the melt and DFT then relaxed. One cell's values scatter about the glass's. Springs kept the hot anions from pairing. So fast a quench leaves more disorder than a real glass has, and the composition may really crystallise or unmix. VASP then calculated the cells in r²SCAN+rVV10 at one k-point, without spin. A cell counts as relaxed if no force is over 0.15 eV/Å. A learned potential proposes how the ions follow a strain or a field, and directions in which it slides are pinned. That can leave one cell's modulus a fifth too high. The moduli are Voigt's averages, an upper bound. Neighbours are counted within 1.32 times the cation's usual distance to its three nearest anions, and their means are over the cations. The mean bond length averages each kind of bond's median. The formation energy is from the elements' crystals and molecules, whose runs had their own cutoff and k-meshes, with no correction. The electrons' responses are plain r²SCAN's. The spectrum is of independent electrons on a finer mesh, with the empty bands raised by HSE06's shift. Tauc's line is fitted where α is 30,000 to 200,000 per cm, and no gap is given where it ends well below the cells' lowest transitions. The index is at 633 nm, from ε∞ in a finite field, with that spectrum's dispersion.", "check_against_measurements": {"summary": "Against measurements on dense films and bulk glasses of oxides and oxynitrides, this method's mean error, and its root-mean-square error in a change, were: density 1% low and 5% (45 cases); Young's modulus 18% low and 21% (29 cases); index 1% high and 3% (34 cases); dielectric constant κ 3% low and 37% (76 cases); Tauc gap 13% low and 23% (31 cases, and 1 with no value). Over amorphous materials of all sorts, they were 1% high and 2% for 50 bond lengths, and 1% high and 13% for 53 coordination numbers. No formation energy or thermal conductivity was compared.", "properties": {"density": {"bar": "met", "least_change_taken_as_resolved": "12%"}, "Young's modulus": {"bar": "missed, with an error in a change of 21% (23% among films), against a bar of 11% and 64% for predicting no change", "least_change_taken_as_resolved": "26%"}, "refractive index": {"bar": "missed, with an error in a change of 4.1% among films, against a bar of 3.5% and 19% for predicting no change", "least_change_taken_as_resolved": "7%"}, "dielectric constant κ": {"bar": "missed, with an error in a change of 37% (45% among films), against a bar of 15% and 90% for predicting no change", "least_change_taken_as_resolved": "57%"}, "Tauc gap": {"bar": "missed, with an error in a change of 23%, against a bar of 9% and 39% for predicting no change", "least_change_taken_as_resolved": "26%"}, "mean bond length": {"bar": "missed, with an error in a change of 2.7% among films, against a bar of 2% and 22% for predicting no change", "least_change_taken_as_resolved": "4%"}, "mean coordination number": {"bar": "missed, with an error in a change of 13% (15% among films), against a bar of 10% and 69% for predicting no change", "least_change_taken_as_resolved": "17%"}}}, "known_limit": "In the comparison with measurements, five of nine films with much La or Zr had a calculated κ of 1.6 to 1.8 times the measured one, though two of LaLuO₃ had a third too little. So a rise in κ that comes from adding either may not be real.", "atoms_in_the_cell": {"Bi": 4, "O": 66, "Ta": 16, "Zr": 10}, "density_g_per_cm3": 7.95, "youngs_modulus_gpa": 111.85, "mean_coordination": 6.467, "mean_bond_length_angstrom": 2.113, "formation_energy_ev_per_atom": -3.1, "bulk_modulus_gpa": 115.306, "shear_modulus_gpa": 41.787, "failures": [], "structure_from_the_learned_potential": {"cubic_cell_side_angstrom": 10.638, "positions_angstrom": {"Bi": [[6.11, 4.288, 2.049], [3.378, 5.484, 9.007], [8.401, 7.774, 2.27], [1.966, 2.145, 4.287]], "O": [[0.647, 6.068, 6.943], [6.296, 1.323, 1.438], [0.998, 5.997, 3.201], [6.231, 7.52, 1.721], [6.383, 5.688, 3.68], [3.124, 6.949, 7.314], [3.43, 0.535, 0.142], [5.383, 6.546, 8.516], [4.533, 3.697, 3.311], [5.094, 8.547, 10.132], [2.998, 0.149, 4.348], [3.082, 1.648, 2.2], [1.302, 10.405, 2.59], [10.109, 2.048, 8.369], [8.114, 7.755, 0.016], [3.573, 6.345, 2.3], [3.633, 2.787, 9.467], [1.861, 4.006, 8.045], [0.031, 2.267, 2.702], [8.459, 4.502, 7.014], [1.378, 2.091, 6.602], [10.164, 9.049, 3.762], [8.6, 5.174, 0.886], [8.196, 9.926, 1.981], [4.619, 9.183, 7.594], [6.929, 2.27, 7.47], [8.867, 6.885, 5.078], [7.644, 5.936, 9.188], [4.572, 4.015, 7.378], [0.185, 10.317, 8.814], [7.296, 8.901, 4.136], [5.385, 5.537, 0.287], [1.473, 7.588, 5.269], [6.944, 8.107, 6.793], [3.424, 0.714, 7.893], [10.405, 10.272, 0.686], [2.883, 4.192, 1.009], [4.321, 6.411, 5.037], [2.59, 4.47, 5.233], [6.755, 3.318, 5.052], [0.356, 0.49, 4.754], [10.178, 8.827, 6.61], [8.914, 2.225, 0.644], [8.636, 4.158, 3.239], [4.751, 8.732, 5.211], [4.9, 9.709, 2.558], [0.442, 4.552, 1.107], [10.389, 4.454, 5.229], [2.122, 6.651, 10.46], [8.215, 0.463, 9.603], [0.977, 2.042, 10.61], [2.262, 8.845, 8.787], [10.551, 7.211, 0.86], [2.766, 8.57, 3.242], [6.597, 3.274, 9.829], [2.689, 9.047, 0.611], [9.402, 2.23, 6.06], [8.24, 1.168, 3.785], [1.846, 9.71, 6.344], [10.084, 4.772, 9.117], [8.467, 10.553, 6.283], [3.915, 2.19, 5.779], [5.499, 0.443, 9.406], [6.023, 0.56, 5.121], [6.268, 5.626, 6.29], [10.627, 7.539, 8.908]], "Ta": [[1.184, 5.65, 5.043], [3.116, 2.6, 7.532], [2.709, 2.387, 0.419], [1.174, 7.924, 7.315], [9.644, 3.597, 1.774], [10.008, 0.988, 9.963], [5.026, 7.359, 6.643], [3.134, 10.274, 2.036], [1.388, 9.348, 4.395], [6.286, 7.055, 10.34], [1.937, 5.804, 1.49], [9.403, 6.16, 10.104], [7.578, 1.715, 5.831], [3.94, 9.802, 9.349], [6.752, 1.472, 10.254], [8.337, 8.607, 5.719]], "Zr": [[4.228, 10.598, 6.01], [9.88, 0.288, 2.789], [4.827, 4.365, 5.127], [6.707, 4.405, 8.041], [6.68, 0.083, 3.091], [10.465, 3.821, 7.324], [8.078, 5.036, 5.018], [10.499, 0.494, 6.799], [4.763, 7.571, 3.307], [0.84, 8.699, 10.402]]}}, "structure_relaxed_by_dft": {"cubic_cell_side_angstrom": 10.598, "positions_angstrom": {"Bi": [[6.037, 4.329, 1.983], [3.384, 5.48, 9.009], [8.445, 7.734, 2.192], [1.868, 2.149, 4.28]], "O": [[0.613, 6.001, 6.881], [6.273, 1.34, 1.368], [1.061, 6.066, 3.176], [6.23, 7.441, 1.689], [6.348, 5.684, 3.7], [3.069, 6.911, 7.261], [3.577, 0.612, 0.236], [5.304, 6.631, 8.481], [4.562, 3.608, 3.322], [5.035, 8.583, 10.145], [2.969, 0.138, 4.3], [2.967, 1.668, 2.238], [1.261, 10.306, 2.576], [10.032, 2.045, 8.345], [8.041, 7.784, 10.541], [3.734, 6.244, 2.364], [3.663, 2.758, 9.419], [1.86, 4.002, 8.034], [10.585, 2.222, 2.734], [8.457, 4.487, 6.977], [1.343, 2.073, 6.598], [10.06, 9.0, 3.794], [8.713, 5.196, 0.89], [8.152, 9.904, 1.956], [4.587, 9.15, 7.578], [6.939, 2.189, 7.536], [8.869, 6.833, 5.034], [7.574, 5.894, 9.131], [4.554, 4.017, 7.377], [0.172, 10.261, 8.789], [7.218, 8.84, 4.082], [5.307, 5.549, 0.204], [1.455, 7.538, 5.236], [6.937, 8.077, 6.717], [3.296, 0.681, 7.908], [10.351, 10.247, 0.701], [3.091, 4.187, 0.968], [4.279, 6.397, 5.039], [2.594, 4.43, 5.198], [6.706, 3.315, 5.164], [0.361, 0.461, 4.751], [10.164, 8.805, 6.557], [8.908, 2.266, 0.606], [8.506, 4.077, 3.203], [4.733, 8.717, 5.186], [4.888, 9.674, 2.536], [0.632, 4.418, 1.285], [10.358, 4.387, 5.129], [2.093, 6.676, 10.56], [8.166, 0.417, 9.604], [1.017, 2.003, 10.523], [2.24, 8.775, 8.741], [10.364, 7.282, 0.805], [2.767, 8.516, 3.184], [6.557, 3.329, 9.81], [2.638, 9.162, 0.531], [9.351, 2.199, 6.035], [8.183, 1.153, 3.812], [1.907, 9.639, 6.298], [10.072, 4.741, 9.103], [8.423, 10.489, 6.287], [3.894, 2.147, 5.798], [5.454, 0.455, 9.276], [5.976, 0.552, 5.108], [6.237, 5.624, 6.298], [10.578, 7.478, 8.839]], "Ta": [[1.179, 5.607, 5.013], [3.086, 2.584, 7.528], [2.729, 2.389, 0.425], [1.201, 7.871, 7.267], [9.615, 3.614, 1.766], [9.955, 0.994, 9.941], [5.017, 7.345, 6.624], [3.125, 10.278, 2.059], [1.388, 9.281, 4.364], [6.228, 7.086, 10.273], [2.091, 5.732, 1.567], [9.334, 6.198, 9.953], [7.526, 1.662, 5.826], [3.875, 9.808, 9.333], [6.7, 1.485, 10.128], [8.329, 8.572, 5.627]], "Zr": [[4.163, 10.541, 6.009], [9.832, 0.278, 2.786], [4.797, 4.357, 5.114], [6.692, 4.307, 7.976], [6.641, 0.102, 3.044], [10.429, 3.795, 7.294], [8.045, 5.008, 4.983], [10.439, 0.472, 6.793], [4.85, 7.561, 3.336], [0.804, 8.684, 10.351]]}}, "run_times": ["melt and quench on the learned potential PET-MAD-S 1.6 (with VASP's single points, to correct its pressure), 6 runs (96 to 103 atoms): 3,167 to 8,136 s each on 4 vCPUs (AMD EPYC, Intel Xeon).", "r²SCAN+rVV10 relaxation in VASP, 6 runs (96 to 103 atoms): 500 to 2,788 s each on 16 vCPUs (AMD EPYC, Intel Xeon).", "r²SCAN response to a field in VASP, 4 runs (96 to 103 atoms): 1,468 to 2,525 s each on 16 vCPUs (AMD EPYC).", "r²SCAN response to a field in VASP (again, by damped steps, as the Born charges had missed their sum rule), 3 runs (96 atoms): 2,017 to 5,275 s each on 16 vCPUs (AMD EPYC, Intel Xeon).", "r²SCAN+rVV10 force constants in VASP, 4 runs (96 to 103 atoms): 464 to 746 s each on 16 vCPUs (AMD EPYC, Intel Xeon).", "r²SCAN+rVV10 elastic constants in VASP, 6 runs (96 to 103 atoms): 983 to 1,824 s each on 16 vCPUs (AMD EPYC, Intel Xeon).", "HSE06 levels in VASP, 4 runs (96 to 103 atoms): 236 to 358 s each on 16 vCPUs (AMD EPYC, Intel Xeon).", "r²SCAN optical spectrum in VASP, 4 runs (96 to 103 atoms): 523 to 936 s each on 16 vCPUs (AMD EPYC)."]}